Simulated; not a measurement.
{"formula": "CoS2", "space_group": "Pa-3", "property": "the elastic constants, and the bulk, shear and Young's moduli", "method": {"name": "small strains, starting from the crystal as relaxed in rev-vdW-DF2", "program": "VASP 6.6.1", "run_in": "rev-vdW-DF2", "as_run": ["VASP strained the relaxed crystal, in rev-vdW-DF2."], "in_general": "The cell is strained slightly along each independent direction, its atoms are relaxed, and the elastic constants are read from the stresses, in the ground state's own method and magnetic order. The moduli are Hill's means for a dense polycrystal at 0 K. They say how a perfect crystal gives at first, and nothing of when it yields or breaks. Our DFT code, VASP or ABINIT gives the forces and stresses, and our own scripts fit the constants to them. Outside our DFT code they also relax the atoms, and they correct VASP's stress for its cutoff.", "caveats": ["The ground state's runs didn't search the filling of the open d or f shell, so a state of lower energy, perhaps with a gap, may have been missed."]}, "notes": ["VASP strained the relaxed crystal, in rev-vdW-DF2."], "structure": {"cell": {"a": 5.48}, "sites": [["Co", "4a", 0, 0, 0], ["S", "8c", 0.3859, 0.3859, 0.3859]], "relaxed_in": "rev-vdW-DF2", "starting_structure": "a measured one from the Crystallography Open Database"}, "values": {"bulk_modulus_in_GPa": 117, "shear_modulus_in_GPa": 79, "Young's_modulus_in_GPa": 194}, "notes_on_the_results": {"notes": ["Elastic constants in GPa (atoms relaxed under strains of about 2%): C₁₁ = 229, C₁₂ = 60.5, C₄₄ = 76.0.", "A polycrystal, by Hill's mean: bulk modulus 117 GPa, shear modulus 79.2 GPa, Young's modulus 194 GPa, Poisson's ratio 0.22."]}, "run_times": {"this_calculation": ["The learned potential PET-OMat, finite-difference Hessian to precondition DFT's relaxation, 3 runs (12 atoms): 9 to 11 s each on 4 vCPUs (AMD EPYC), summing to 30 s.", "VASP, rev-vdW-DF2 relaxation in a fixed cell for the elastic constants, 3 runs (12 atoms, 11×11×11 k-mesh, spin-polarised): from 8.4 min (3 steps) to 1.7 h (4 steps) on 16 vCPUs (AMD EPYC), summing to 2.9 h.", "Together these used 46 vCPU-hours."]}}